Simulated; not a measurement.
{"formula": "Ag2HfTeO6", "space_group": "R3", "property": "refractive index and optical absorption", "method": {"name": "r²SCAN by independent particles, moved to HSE06's gap, without excitons, local fields, phonons or spin–orbit coupling", "program": "dft", "known_error": "In our tests on 54 crystals with direct gaps over 1.2 eV, it missed the refractive index measured below the gap by 3% on average, while Abbe numbers were about a quarter too high, and absorption near the edge was often only half the measured."}, "notes": ["If p, d or f levels of Te form a band edge, spin–orbit coupling mixes them, which can brighten a weak or forbidden transition, though not one that parity forbids, and can shrink the spread between polarisations.", "The onsets share the error of HSE06's gap. In our tests on nine compounds of Cu with an early transition metal, HSE06 was usually too wide, by 0.3 eV on average, and in two such oxides of Ag it was within 0.25.", "The remaining notes are on the crystal's structure and ground state.", "r²SCAN puts Cu's and Ag's filled d levels too high, so such a compound's gap is typically 0.8 to 1.5 eV too narrow, and can close."], "structure": {"cell": {"a": 5.444, "c": 16.259}, "sites": [["Ag", "3a", 0, 0, 0], ["Ag", "3a", 0, 0, 0.2729], ["Hf", "3a", 0, 0, 0.4749], ["Te", "3a", 0, 0, 0.7951], ["O", "9b", 0.0625, 0.6991, 0.5335], ["O", "9b", 0.0658, 0.344, 0.398]], "relaxed_in": "r²SCAN", "starting_structure": "a calculated one, made by putting other elements into a structure from the Materials Project or the Crystallography Open Database and relaxing it with the learned potential PET-OMat"}, "values": {"refractive_index_at_long_wavelengths": 2.03, "electronic_permittivity": 4.11, "refractive_index_at_589_nm": 2.1, "refractive_index_at_589_nm_by_polarisation": {"across c": 2.11, "along c": 2.07}, "birefringence_at_long_wavelengths": 0.033, "birefringence_at_589_nm": 0.04, "abbe_number": null, "onset_of_direct_absorption_at_1_per_μm_eV": 2.87, "onset_above_band_gap_eV": 0.53, "onset_of_direct_absorption_at_10_per_μm_eV": 4.03, "direct_absorption_at_589_nm_per_μm": 0, "efficiency_of_an_ideal_solar_cell_0.5_μm_thick_by_direct_absorption_percent": 8.9}, "ground_state": {"method": "r²SCAN", "program": "dft", "energy_above_hull_meV_per_atom": 42, "magnetic_order": "none"}, "notes_on_the_results": {"notes": ["Every transition is moved up by 1.17 eV, which makes the least direct gap 2.40 eV, as in HSE06. The band gap in HSE06 is 2.35 eV, and without phonons nothing is absorbed between the two.", "The transition across r²SCAN's least direct gap, at Γ, is weak: its Kane energy 2|p|²/m is 0.25 eV, as a mean over polarisations (0.37 across c and 0.00 along c). That is summed over the 2 transitions within about 0.03 eV of the lowest. The first transition at that point whose mean Kane energy is 1 eV or more lies 2.14 eV higher.", "Direct absorption that is under 1 per μm, but can still matter in a thick piece, begins at the least direct gap of 2.40 eV.", "Some polarisation reaches 1 per μm at 2.51 eV, and at 3.00 eV all of them do, a spread of 0.49 eV. By axis, it is first reached at 2.51 eV across c and 3.00 eV along c.", "Up to 9 eV, the mean ε₂, smoothed by 0.1 eV, has peaks of 1.6 at 4.6 eV and 3.3 at 7.7 eV.", "The mean index rises by 0.0661 from 656 to 486 nm, for an Abbe number of 16.6, which doesn't count, since the crystal absorbs at or near those wavelengths.", "Sunlight (AM1.5G) offers 8.2 mA/cm² above the band gap of 2.35 eV, of which a film 500 nm thick on a mirror, with no reflection at its front, absorbs 4.8 by direct transitions. With only the radiative loss of a perfect absorber with that gap, a film's efficiency would be 8.9%."]}, "run_times": {"this_property": ["HSE06 single point with band energies (10 atoms, 100 k-points, bands at 3 k-points): 39 s on 16 vCPUs (AMD EPYC).", "r²SCAN single point with independent-particle optics, 2 runs (10 atoms, 5×5×5 k-mesh): 17 s (1 k-point for the optics, 19 empty bands) and 5.6 min (36 empty bands, k·p interpolation between the k-points) on 4 vCPUs (AMD EPYC).", "Together these used 34 vCPU-minutes."]}}